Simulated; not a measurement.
{"formula": "Co4GeB", "space_group": "Pnma", "property": "Bader charges", "method": {"name": "r²SCAN, with Bader's analysis of the density", "program": "our DFT code", "known_error": "In our tests on over 100 crystals, our DFT code's and VASP's mean charges of an element differed by 0.01 e in the median, and by about 0.3 e at most, in perchlorates, where our DFT code's match a calculation with all the electrons."}, "notes": ["Sites are numbered by element in the order of the structure's list, and are given only where an element's atoms differ by 0.05 e or more.", "A Bader charge is not an oxidation state: in a salt it's usually smaller, and in an alloy it also counts how the atoms share the space.", "Our own script averages the atoms' charges, and gives any maximum of the density on a bond between two like atoms of a non-metal or metalloid to those atoms.", "Electrons between the atoms, as in an electride, count as an atom's unless the density has a maximum there.", "The remaining notes are on the crystal's structure and ground state.", "r²SCAN puts the magnetic metals Cr, Fe and Co too low in energy beside many of their compounds, so one that has been made can seem unstable, most of all where that element is among its competing phases.", "r²SCAN can give a metal moments that are too large, or that the real one lacks, and can choose the wrong order."], "caution": "The crystal's structure or ground state is in some doubt; see the notes after the results.", "values": {"mean_charges_e": {"Co": 0.11, "Ge": -0.06, "B": -0.4}, "charges_of_unlike_sites_e": {"Co1": 0.1, "Co2": 0.21, "Co3": 0.09, "Co4": 0.05}, "mean_basin_volumes_Å3": {"Co": 10.3, "Ge": 13.1, "B": 7.4}}, "structure": {"cell": {"a": 6.102, "b": 2.769, "c": 14.584}, "sites": [["Co", "4c", -0.0004, 0.25, 0.0645], ["Co", "4c", 0.3539, 0.25, 0.962], ["Co", "4c", 0.3775, 0.25, 0.144], ["Co", "4c", 0.4286, 0.25, 0.7062], ["Ge", "4c", 0.2501, 0.25, 0.3153], ["B", "4c", 0.2499, 0.25, 0.5587]], "relaxed_in": "r²SCAN", "starting_structure": "a calculated one from the Alexandria database"}, "ground_state": {"method": "r²SCAN", "program": "our DFT code", "energy_above_hull_meV_per_atom": 83, "magnetic_order": "antiferromagnetic", "kind_of_order_is_decided_in_this_method": false}, "notes_on_the_results": {"notes": ["The remaining notes are on the crystal's structure and ground state.", "The magnetic order is undecided, since the lowest states are too close to rank with confidence."]}, "run_times": {"this_property": ["Our DFT code, r²SCAN single point with Bader charges (24 atoms, 360 k-points, spin-polarised): 4.0 min on 16 vCPUs (AMD EPYC)."]}}